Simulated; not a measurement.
{"formula": "B2AsP", "space_group": "P-4m2", "property": "point defect", "of": {"defect": "P vacancy"}, "method": {"name": "r²SCAN supercell at one k-point, searched from several starting structures in PBEsol, corrected for its size, and set against HSE06's band edges", "program": "VASP 6.6.1, with our DFT code for the band edges and the permittivity, and pydefect 0.10.1 for the correction", "known_error": "Seven anion vacancies' levels were 0.6 eV from measured ones on average; formation energies were 0.5 eV off for Schottky and Frenkel pairs, nearly all in halides, and a like calculation of neutral oxygen vacancies was 0.8 eV off."}, "notes": ["Charges from +3 to −3 were calculated, in a supercell of 68 atoms whose images lie 9.9 Å apart. There, at one mean-value k-point, away from Γ, VASP relaxed 20 defect structures with PBEsol, and then, with r²SCAN, the best at each charge that the defect held. A relaxation stops, often at its first step in the second functional, once it is predicted to gain under 4 meV more in the first or 8 meV in the second, and that gain is counted. One that runs out of steps may have up to 50 meV left. The size correction (after Kumagai and Oba) uses a static permittivity of 9.1 to 9.2 by axis.", "The remaining notes are on the crystal's structure and ground state.", "The gap in r²SCAN is typically 20 to 30% too narrow, by our tests."], "caution": "Some of these results are doubtful; see the notes after them.", "values": {"host_band_gap_eV": 1.8, "stable_charges": [0, -1, -2], "further_charges_may_be_stable": true, "transition_levels": [{"charges": "0/-1", "above_valence_band_eV": null, "below_conduction_band_eV": null}, {"charges": "-1/-2", "above_valence_band_eV": 1.23, "below_conduction_band_eV": 0.58}], "formation_energy_with_fermi_level_at_valence_band_top_eV": {"+1": 4.71, "0": null, "-1": 4.6, "-2": 5.83, "-3": 7.79}, "formation_energy_with_fermi_level_in_mid_gap_eV": 3.7, "growth_for_these_energies": {"favours_the_defect": "most", "chemical_potentials_from_elements_at_0_K_eV": {"P": -0.71}, "in_equilibrium_with": ["the phases into which the crystal would decompose, in its place", "solid BP from the Materials Project", "solid B₆P from the Materials Project"]}, "unpaired_electrons": {"0": 1, "-1": 0, "-2": 1}}, "structure": {"cell": {"a": 3.293, "c": 4.661}, "sites": [["B", "2g", 0, 0.5, 0.2624], ["As", "1a", 0, 0, 0], ["P", "1c", 0.5, 0.5, 0.5]], "relaxed_in": "r²SCAN", "starting_structure": "a calculated one from the Alexandria database"}, "ground_state": {"method": "r²SCAN", "program": "our DFT code", "energy_above_hull_meV_per_atom": 29, "magnetic_order": "none"}, "notes_on_the_results": {"notes": ["Aligned by the mean electrostatic potential, HSE06's valence-band top lies 0.34 eV below r²SCAN's, and its conduction-band bottom 0.16 eV above r²SCAN's, whose gap is 1.31 eV with the supercell's settings. Unless it is said below, a deep level stays put while those edges move, so its depth changes by that edge's shift.", "It isn't clear whether one of its orbitals shifts with a band edge from r²SCAN to HSE06, which leaves its acceptor level (between 0.36 and 0.70 eV above the valence-band top) unsettled.", "At a charge of 0, with one unpaired electron and 45% of the atoms' spin on one P, one B atom nearby moves 2.4 Å, into the empty site, and then has 3 B at 1.75 Å. At a charge of −1, one B atom nearby moves 2.4 Å, into the empty site, and then has 3 B at 1.75 Å. At a charge of −2, with one unpaired electron and 55% of the atoms' spin on two As, one B atom nearby moves 2.4 Å, into the empty site, and then has 3 B at 1.75 Å.", "These energies put the crystal 29 meV per atom above its competing phases of other formulas, which is within the functional's error, so it is taken as level with them, which narrows the chemical potentials' range or fixes them.", "At a charge of 0 the defect can capture an electron from the conduction-band bottom, which frees 1.10 eV. Its luminescence isn't settled, since its level (0/−1) turns on whether one of its orbitals moves with a band edge, which is in doubt, so these numbers are only for information. The atoms then move, by 0.9 amu^½ Å in mass-weighted distance, and give 0.09 eV to phonons, so the emission peaks at 1.01 eV. By the forces that set off that motion, the phonons' mean energy is 54 meV, and so the Huang–Rhys factor is 1.7. That makes the band 0.16 eV wide at half its height in the cold, and 0.19 eV at 300 K. The two states' parabolas cross 2.8 eV up, which is the classical barrier to capture without light. Any error in HSE06's gap passes into these energies.", "Not every starting structure settled in the search for a distortion that traps a hole at a charge of −1, so a lower state at a charge of 0 may have been missed.", "These numbers aren't settled, and are only for information. With the Fermi level at the valence-band top, the formation energy came out at 3.90 eV at a charge of 0. Counted from the valence-band top, the runs put the level (0/−1) at 0.70 eV.", "At a charge of +1, where it isn't stable, the last carriers may be the band's own, which only so small a cell holds near the defect. The size correction reaches 2.5 eV, so the energy at a charge of −3 is less sure. At a charge of 0, −1 and −2 it has in effect become B on P's site beside a vacancy of B. No barrier to that change was calculated, so a plain vacancy may persist, with other levels. Only the nearest neighbours are listed, so longer bonds may be left out."]}, "run_times": {"this_property": ["Our DFT code, r²SCAN single point (4 atoms, 245 k-points): 5 s on 4 vCPUs (Intel Xeon).", "Our DFT code, HSE06 single point with band energies (4 atoms, 256 k-points, bands at 3 k-points): 16 s on 16 vCPUs (Intel Xeon).", "Our DFT code, r²SCAN single point with band energies (4 atoms, 567 k-points, bands at 4 k-points): 7 s on 4 vCPUs (Intel Xeon).", "Our DFT code, r²SCAN DFPT Γ-point phonons, permittivity and Born charges with their ground state (4 atoms, 490 k-points, 1,690-point k-mesh for the density and further k-points of its own for the field's response): 53 s on 4 vCPUs (AMD EPYC).", "pydefect, finite-size charge corrections, 24 runs: 2 to 3 s each on 4 vCPUs, summing to 58 s.", "Its runs, timed or not, include those on the perfect crystal, and any on an element, but not those behind its hull of competing phases."]}}